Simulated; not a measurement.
{"formula": "C24H34O6", "space_group": "C2", "property": "Bader charges", "method": {"name": "r²SCAN+rVV10, with Bader's analysis of the density", "program": "our DFT code", "known_error": "In our tests on over 100 crystals, our DFT code's and VASP's mean charges of an element differed by 0.01 e in the median, and by about 0.3 e at most, in perchlorates, where our DFT code's match a calculation with all the electrons."}, "notes": ["Sites are numbered by element in the order of the structure's list, and are given only where an element's atoms differ by 0.05 e or more.", "A Bader charge is not an oxidation state: in a salt it's usually smaller, and in an alloy it also counts how the atoms share the space.", "Our own script averages the atoms' charges, and gives any maximum of the density on a bond between two like atoms of a non-metal or metalloid to those atoms.", "The remaining notes are on the crystal's structure and ground state.", "In a crystal of molecules, the gap in r²SCAN+rVV10 was typically 35 to 45% narrower than by G₀W₀ in our tests."], "structure": {"cell": {"a": 21.9, "b": 5.231, "c": 10.702, "beta": 116.99}, "sites": [["C", "4c", 0.0395, 0.0113, 0.0344], ["C", "4c", 0.0664, 0.0456, 0.9274], ["C", "4c", 0.0724, 0.3184, 0.7622], ["C", "4c", 0.0709, 0.7673, 0.1197], ["C", "4c", 0.1076, 0.5, 0.4721], ["C", "4c", 0.1476, 0.779, 0.2062], ["C", "4c", 0.1788, 0.9605, 0.3111], ["C", "4c", 0.1894, 0.6036, 0.1817], ["C", "4c", 0.2089, 0.298, 0.6361], ["C", "4c", 0.2245, 0.7718, 0.8712], ["C", "4c", 0.2499, 0.9709, 0.3892], ["C", "4c", 0.2397, 0.1102, 0.7406], ["H", "4c", 0.0611, 0.5133, 0.7217], ["H", "4c", 0.0475, 0.8922, 0.8481], ["H", "4c", 0.049, 0.1823, 0.675], ["H", "4c", 0.047, 0.7305, 0.1882], ["H", "4c", 0.057, 0.1759, 0.1054], ["H", "4c", 0.058, 0.6043, 0.0483], ["H", "4c", 0.0528, 0.4715, 0.4326], ["H", "4c", 0.1227, 0.0314, 0.9798], ["H", "4c", 0.1279, 0.287, 0.8104], ["H", "4c", 0.1206, 0.4942, 0.3848], ["H", "4c", 0.1229, 0.6854, 0.5248], ["H", "4c", 0.1478, 0.0966, 0.3338], ["H", "4c", 0.1652, 0.4602, 0.1008], ["H", "4c", 0.1812, 0.6713, 0.8716], ["H", "4c", 0.2273, 0.6158, 0.5307], ["H", "4c", 0.2416, 0.1357, 0.1443], ["H", "4c", 0.2473, 0.3699, 0.0284], ["O", "4c", 0.0467, 0.2869, 0.8607], ["O", "4c", 0.1393, 0.2956, 0.5676], ["O", "4c", 0.1958, 0.9481, 0.7585]], "relaxed_in": "r²SCAN+rVV10", "starting_structure": "a measured one from the Crystallography Open Database"}, "values": {"mean_charges_e": {"C": 0.24, "H": 0.03, "O": -1.15}, "charges_of_unlike_sites_e": {"C1": 0.05, "C2": 0.5, "C3": 0.51, "C4": 0.01, "C5": 0.45, "C6": -0.01, "C7": -0.05, "C8": -0.04, "C9": 0.53, "C10": 0.46, "C11": -0.04, "C12": 0.52, "H1": 0.02, "H2": 0.0, "H3": 0.02, "H4": 0.01, "H5": 0.02, "H6": 0.04, "H7": 0.04, "H8": 0.0, "H9": 0.03, "H10": 0.04, "H11": 0.06, "H12": 0.04, "H13": 0.05, "H14": 0.04, "H15": 0.08, "H16": 0.05, "H17": 0.02}, "mean_basin_volumes_Å3": {"C": 8.9, "H": 6.5, "O": 14.1}}, "ground_state": {"method": "r²SCAN+rVV10", "program": "our DFT code", "energy_above_hull_meV_per_atom": 192, "magnetic_order": "none"}, "notes_on_the_results": {"notes": ["The basins leave out 5% of the cell, where the density is under 0.001 electrons per bohr³.", "The remaining notes are on the crystal's structure and ground state.", "Its volume ends 8% smaller than in the measured structure from which it began. The calculation leaves out thermal and zero-point expansion."]}, "run_times": {"this_property": ["Our DFT code, r²SCAN+rVV10 single point with Bader charges (64 atoms, 80 k-points): 38 s on 16 vCPUs (AMD EPYC)."]}}